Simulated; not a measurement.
{"formula": "MnFe2O4", "space_group": "Fd-3m", "property": "band gap and magnetic moments under pressure", "method": {"name": "r²SCAN+U (U = 1.7 eV on Mn and 2.5 eV on Fe), from cells of slightly less and more volume with the shape and atoms relaxed, at 0 K", "program": "dft", "known_error": "In our tests of r²SCAN on nine mostly stiff crystals without moments, the gap's dE/d ln V was on average 1.0 eV from the measured one and its dE/dP 7 meV per GPa, though a soft crystal's error per GPa can be many times that, and those tests say nothing of a magnet's slopes."}, "notes": ["The remaining notes are on the crystal's structure and ground state.", "In our tests on oxides, the gap in r²SCAN with a U missed measured ones by 0.5 eV on average, and was about as often too wide as too narrow.", "r²SCAN+U can choose the wrong magnetic order, or give one to a crystal that really has none."], "structure": {"origin_choice": 2, "cell": {"a": 8.533}, "sites": [["Mn", "8a", 0.125, 0.125, 0.125], ["Fe", "16d", 0.5, 0.5, 0.5], ["O", "32e", 0.2613, 0.2613, 0.2613]], "relaxed_in": "r²SCAN+U (U = 1.7 eV on Mn and 2.5 eV on Fe)", "starting_structure": "a calculated one from the Materials Project"}, "values": {"gap_slope_with_pressure_meV_per_GPa": -21.3, "gap_slope_with_log_volume_eV": 3.67, "least_direct_gap_slope_with_log_volume_eV": 3.67, "log_moment_slope_with_log_volume": 0.17, "hydrostatic_bulk_modulus_GPa": 172}, "measured": ["Measured: bulk modulus 185 GPa (spinel)."], "ground_state": {"method": "r²SCAN+U", "program": "dft", "energy_above_hull_meV_per_atom": 0, "band_gap_eV": 1.03, "magnetic_order": "ferrimagnetic"}, "notes_on_the_results": {"notes": ["With 2% less and more volume (steps of 0.02 in ln V), and the shape and atoms relaxed, in the same magnetic order, the pressure changes by +3.59 and −3.31 GPa, which is a bulk modulus of 172 GPa.", "The r²SCAN+U gap changes by −75 meV when squeezed and by +71 meV when stretched, so dE/d ln V is 3.67 eV and dE/dP is −21.3 meV per GPa.", "The gap stays direct, so the least direct gap has nearly the same slope.", "The integral of the spin density's size, which is 2.03 μB per atom, changes by −0.35% when squeezed and by +0.33% when stretched, so d ln m/d ln V is 0.17. The net moment doesn't change."]}, "run_times": {"this_property": ["r²SCAN+U relaxation in a fixed cell, 3 runs (14 atoms, 6×6×6 k-mesh, spin-polarised): from 6 s (1 step) to 11 s (3 steps) on 16 vCPUs (AMD EPYC), summing to 25 s.", "r²SCAN+U single point with band energies, 3 runs (14 atoms, 6×6×6 k-mesh, bands at 22 k-points, spin-polarised): 14 to 15 s each on 4 vCPUs (AMD EPYC), summing to 43 s.", "Together these used 9.5 vCPU-minutes."]}}